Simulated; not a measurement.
{"subject": "InP with Cd on 1.56% of the In sites (3.1×10²⁰ cm⁻³)", "series": ["Dopants on 1.56% of the In sites of InP (3.1×10²⁰ cm⁻³)", "Cd on In in InP"], "host": {"name": "InP", "space_group": "F-43m", "conventional_vectors_ang": {"a": [5.886, 0.0, 0.0], "b": [0.0, 5.886, 0.0], "c": [0.0, 0.0, 5.886]}, "about": "Its lattice was relaxed beforehand in our DFT code, with r²SCAN+rVV10.", "conduction_edge_at": "Γ", "valence_edge_at": "Γ"}, "cell": {"about": "One neutral dopant in a periodic cell with the undoped lattice, so the dopants form an ordered array, all of them substitutional, with no pairs, clusters or compensating defects. It doesn't show whether so much can be dissolved, or how much of it would be active in a real sample. In particular, one neutral dopant can't form a negative DX centre by taking another's electron.", "formula": "In63P64Cd", "nearest_dopants_apart_ang": 16.6, "vectors_ang": [[0.0, 11.771, 11.771], [11.771, 0.0, 11.771], [11.771, 11.771, 0.0]]}, "structure": {"method": "r²SCAN in VASP 6.6.1 (our patched build), on a k-mesh of 3×3×3, through Γ, with our own optimiser. PBEsol first relaxed 6 starts with no symmetry in a cell of 64 atoms: the dopant on its site, with its neighbours moved out or in, with a bond broken in either of two ways, and shaken. r²SCAN then relaxed the lowest few there, each with the symmetry that it nearly had, and the best once more with no symmetry and a bond stretched. The lowest, and up to three others that might be lower at this concentration, were then relaxed in this cell. A form with less symmetry is taken only if it's lower by about 0.03 eV. In r²SCAN, a dopant whose valence differs from the replaced atom's began with a moment, and unless one is given lost it, or was lower without it. A hybrid's own relaxation, which wasn't run, might trap a carrier that this leaves free.", "site": "In site, beside 4 P", "point_group": "-43m", "keeps_the_site's_symmetry": true, "dopant's_move_ang": 0.0, "bonds_ang": ["P 2.545", "P 2.545", "P 2.545", "P 2.545"], "the_replaced_atom's_bonds_ang": ["P 2.549", "P 2.549", "P 2.549", "P 2.549"], "atoms_near_the_dopant_ang": ["Cd 0.000 0.000 0.000", "P 1.470 -1.470 -1.470", "P -1.470 1.470 -1.470", "P -1.470 -1.470 1.469", "P 1.470 1.470 1.469", "In 2.930 2.930 0.021", "In -2.930 -2.930 0.021", "In 2.930 0.021 2.930", "In -0.021 -2.930 2.930", "In -2.930 0.021 -2.930", "In -0.021 2.930 -2.930", "In 0.021 2.930 2.930", "In -2.930 -0.021 2.930", "In -2.930 2.930 -0.021", "In 0.021 -2.930 -2.930", "In 2.930 -0.021 -2.930", "In 2.930 -2.930 -0.021"]}, "lattice_strain": {"method": "r²SCAN in VASP 6.6.1 (our patched build): the doped cell's stress, less the undoped cell's and corrected for the plane waves' cutoff and the forces left on its atoms, over the host's stiffness. This is the strain that would free the cell, to first order, averaged over the dopant's orientations. It includes the free carriers' own effect. The bands below are at the undoped lattice, and the gap's further change is the undoped host's under this strain, in r²SCAN.", "known_error": "Against measured lattices, for 17 dopants in Si, Ge, diamond, GaAs, GaSb and two oxides, the median error in the strain over the dopants' density was 0.25 Å³, or 9%, with every sign right, which passed our check. In those oxides, Nb's in SrTiO₃ was 1% too large, and Sn's in In₂O₃ 37% too small. It has no layered host.", "mean_linear_strain_percent": -0.015, "linear_strain_over_the_dopants'_density_ang3": -0.48, "gap's_further_change_eV": 0.003}, "bands": {"method": "Each method is a self-consistent run in VASP 6.6.1 (our patched build) on the structure above, with a Gaussian smearing of 0.08 eV and no spin–orbit coupling. Our own script unfolds its orbitals by projecting them on the host's Bloch states. A doped cell's band edge is where most of the weight of the host's edge state has gone, so the dopant's own states may lie in the gap beyond it. Where the dopant splits degenerate states, an edge or valley is the mean of those that fold onto one k-point of the cell. Changes are from the same cell with no dopant, and an edge's own shift is against the mean potential at the cores of the host's atoms beyond the dopant's neighbours. A share on an atom is that of the weight within all the atoms' spheres. Carriers count as free where over half of their orbital (or 35%, if that gives a whole number of them) lies on the host's few states nearest the edge, or nearly all on its nearest dozen, and the edge itself holds some. Two filled orbitals that share one such state evenly count as one. The plane waves reach 330 eV, with the PAW files Cd_GW, In_d_GW and P_GW. The undoped host's Fermi surface for that many carriers comes from fine k-meshes of its primitive cell, in the same method, at 0 K, and gives the rigid bands' values. The unfolded band's shift and slope at 4 pairs of k-points then give the values with the dopant, and those with the same carriers in a uniform background in its place. Those points lie away from the array's Bragg planes, on HSE06's surface for the nearest of 0.5, 1, 2 or 3 carriers in the cell. An ordered array also slows an orbital just by mixing in the host's states that it folds nearby, as a random alloy wouldn't. So the slope is divided by that which the same mixture of up to 14 of the nearest would have in the rigid bands. The Fermi level and the edges keep the array's repulsion between those states, except among nearly level ones, whose mean is taken. The optical mass is ne²/ε₀ωp², with ωp unscreened, so a measured plasma edge lies lower by about √ε∞. It has no enhancement by phonons. None of these functionals has the carriers' dynamical screening, which narrows a real doped crystal's gap, and only the hybrid has part of their exchange. The absorption edge is the lowest vertical transition that the carriers don't block, whether or not it's allowed, with no excitons or band tails. The band that holds no carriers is taken to shift as its edge does. The array folds host states near the valence edge onto each other, and the dopant's self-consistent potential mixes them. The scattering potential is the root-mean-square matrix element between those that first become nearly level, about 0.16 eV from the edge and 0.46 Å⁻¹ apart, times the cell's volume. Where a second band is nearly level at the same wavevector, the mean includes the element with it too, which may be zero by symmetry. In the Born approximation the rate of scattering between them goes as its square. It isn't a mobility, and says nothing of scattering between other states. It's left out where the dopant mixes them strongly with further levels.", "known_error": "The masses missed our check against measured plasma energies: for 10 pairs of host and dopant, HSE06's median error was 32%, and the meta-GGAs' 19 to 34%. In HSE06, Mo in In₂O₃ got no mass, and counts as a miss. P in Ge was within 1%, Sn in In₂O₃ about 10% too light, C in GaAs 45% too heavy, and Nb in SrTiO₃ 65% too light. Two labs' masses for Al in ZnO themselves differ by a factor of 1.8. The rise of the absorption edge, or of the Fermi level over the valence edge, missed our check: for 10 donors in oxides and GaN, HSE06's was always above the measured one, by a median of 0.24 eV, or 82%, and the meta-GGAs' by 0.23 to 0.29 eV. It had the right order in 39 of the 41 pairs of one lab's samples that differ by over 0.05 eV. The gap's narrowing by carriers missed our check: for Si in β-Ga₂O₃ and Zn in GaAs, HSE06 gave only about 12% of that inferred from measurements, and the meta-GGAs about 5%. In our tests on F in ZnO and Al in Si, a cutoff of 620 eV with finer grids moved the meta-GGAs' change of gap, Fermi level and mass by at most 1%. For Al in 54 atoms of Si, a finer k-mesh moved HSE06's by 3%, 1% and under 1%. The array's shape matters. For 147 dopants in two shapes of cell, scaled to one concentration, r²SCAN's change of gap differed by a median of 0.012 eV (28% of it), and for one in ten by over 0.04 eV, or more than its own size. Between two shapes of cell, for 120 donors and acceptors in r²SCAN, the dopant's effect on the Fermi level differed by a median of 0.006 eV (2% of its depth), and for one in ten by over 0.04 eV (9%). Its effect on the mass differed by under 4% of the mass for nine in ten. ", "r²SCAN, a meta-GGA": {"k_mesh": "3×3×3, through Γ", "spin": "It was run without spin.", "outcome": "Each dopant gives 1 free hole to the host's valence band, or 3.1×10²⁰ cm⁻³.", "gap_change_eV": -0.023, "conduction_edge": {"shift_eV": 0.03, "weight_kept_percent": 99, "on_the_dopant_percent": 0.3}, "valence_edge": {"shift_eV": 0.053, "weight_kept_percent": 95, "on_the_dopant_percent": 1.7}, "free_holes": {"with_the_dopant": {"fermi_level_below_the_valence_edge_eV": 0.109, "fermi_level_below_the_conduction_edge_eV": 1.162, "absorption_edge's_rise_eV": 0.178, "optical_mass_in_electron_masses": 0.503, "unscreened_plasma_energy_eV": 0.917}, "undoped_in_a_uniform_background": {"gap_change_eV": 0.006, "fermi_level_below_the_valence_edge_eV": 0.112, "absorption_edge's_rise_eV": 0.21, "optical_mass_in_electron_masses": 0.486, "unscreened_plasma_energy_eV": 0.933}, "undoped_with_rigid_bands": {"fermi_level_below_the_valence_edge_eV": 0.112, "absorption_edge's_rise_eV": 0.204, "optical_mass_in_electron_masses": 0.484, "unscreened_plasma_energy_eV": 0.934, "states_at_the_fermi_level_per_eV_cm3": 4.2e+21}, "rigid_bands'_change_with_spin_orbit_coupling": {"fermi_level's_depth_eV": 0.025, "optical_mass_percent": 15}}, "band_at_the_fermi_surface": {"slope_over_the_undoped_band's": 0.96, "at_each_pair_of_k_points": [0.96, 0.96, 0.96, 0.97], "with_only_the_seven_nearest_put_down_to_the_array": 0.96, "with_the_array's_own_slowing": 0.92, "weight_kept_percent": 92, "on_the_dopant_percent": 2.0, "mostly_in_its_shell": "d", "on_the_replaced_atom_when_undoped_percent": 0.4}, "scattering_potential_for_holes_eV_ang3": 48.0}, "TASK, a meta-GGA made for band gaps": {"k_mesh": "3×3×3, through Γ", "spin": "It was run without spin.", "outcome": "Each dopant gives 1 free hole to the host's valence band, or 3.1×10²⁰ cm⁻³.", "gap_change_eV": -0.028, "conduction_edge": {"shift_eV": 0.03, "weight_kept_percent": 99, "on_the_dopant_percent": 0.3}, "valence_edge": {"shift_eV": 0.058, "weight_kept_percent": 95, "on_the_dopant_percent": 1.8}, "free_holes": {"with_the_dopant": {"fermi_level_below_the_valence_edge_eV": 0.112, "fermi_level_below_the_conduction_edge_eV": 1.898, "absorption_edge's_rise_eV": 0.169, "optical_mass_in_electron_masses": 0.496, "unscreened_plasma_energy_eV": 0.923}, "undoped_in_a_uniform_background": {"gap_change_eV": 0.007, "fermi_level_below_the_valence_edge_eV": 0.116, "absorption_edge's_rise_eV": 0.209, "optical_mass_in_electron_masses": 0.477, "unscreened_plasma_energy_eV": 0.941}, "undoped_with_rigid_bands": {"fermi_level_below_the_valence_edge_eV": 0.116, "absorption_edge's_rise_eV": 0.201, "optical_mass_in_electron_masses": 0.476, "unscreened_plasma_energy_eV": 0.943, "states_at_the_fermi_level_per_eV_cm3": 4e+21}}, "band_at_the_fermi_surface": {"slope_over_the_undoped_band's": 0.96, "at_each_pair_of_k_points": [0.96, 0.96, 0.96, 0.96], "with_only_the_seven_nearest_put_down_to_the_array": 0.95, "with_the_array's_own_slowing": 0.91, "weight_kept_percent": 91, "on_the_dopant_percent": 2.1, "mostly_in_its_shell": "d", "on_the_replaced_atom_when_undoped_percent": 0.4}, "scattering_potential_for_holes_eV_ang3": 48.0}, "LAK, a meta-GGA made for gaps and bonding": {"k_mesh": "3×3×3, through Γ", "spin": "It was run without spin.", "outcome": "Each dopant gives 1 free hole to the host's valence band, or 3.1×10²⁰ cm⁻³.", "gap_change_eV": -0.029, "conduction_edge": {"shift_eV": 0.029, "weight_kept_percent": 99, "on_the_dopant_percent": 0.3}, "valence_edge": {"shift_eV": 0.058, "weight_kept_percent": 94, "on_the_dopant_percent": 1.9}, "free_holes": {"with_the_dopant": {"fermi_level_below_the_valence_edge_eV": 0.101, "fermi_level_below_the_conduction_edge_eV": 1.671, "absorption_edge's_rise_eV": 0.154, "optical_mass_in_electron_masses": 0.552, "unscreened_plasma_energy_eV": 0.875}, "undoped_in_a_uniform_background": {"gap_change_eV": 0.005, "fermi_level_below_the_valence_edge_eV": 0.105, "absorption_edge's_rise_eV": 0.192, "optical_mass_in_electron_masses": 0.527, "unscreened_plasma_energy_eV": 0.896}, "undoped_with_rigid_bands": {"fermi_level_below_the_valence_edge_eV": 0.106, "absorption_edge's_rise_eV": 0.187, "optical_mass_in_electron_masses": 0.525, "unscreened_plasma_energy_eV": 0.897, "states_at_the_fermi_level_per_eV_cm3": 4.4e+21}}, "band_at_the_fermi_surface": {"slope_over_the_undoped_band's": 0.95, "at_each_pair_of_k_points": [0.95, 0.95, 0.95, 0.95], "with_only_the_seven_nearest_put_down_to_the_array": 0.95, "with_the_array's_own_slowing": 0.9, "weight_kept_percent": 90, "on_the_dopant_percent": 2.3, "mostly_in_its_shell": "d", "on_the_replaced_atom_when_undoped_percent": 0.4}, "scattering_potential_for_holes_eV_ang3": 47.0}, "no_result": {"HSE06": "It wasn't run in this cell."}, "agreement": "The methods agree on the number of free carriers. At the undoped lattice the gap narrows in r²SCAN, TASK and LAK. Against the rigid bands', the optical mass changes by no more than 8% in r²SCAN, TASK and LAK."}, "run_times": ["PBEsol relaxation of a doped cell in VASP, 6 runs (64 atoms): 189 to 457 s each on 8 vCPUs (AMD EPYC, Intel Xeon).", "r²SCAN relaxation of a doped cell in VASP, 3 runs (64 to 128 atoms): 679 to 2,863 s each on 32 vCPUs (AMD EPYC).", "r²SCAN bands of the doped cell in VASP (128 atoms): 2,731 s on 32 vCPUs (Intel Xeon).", "r²SCAN bands of the undoped cell in VASP (128 atoms): 3,751 s on 32 vCPUs (AMD EPYC).", "r²SCAN bands of the undoped cell with carriers in a uniform background in VASP (128 atoms): 5,843 s on 32 vCPUs (Intel Xeon).", "TASK bands of the doped cell in VASP (128 atoms): 5,166 s on 32 vCPUs (AMD EPYC).", "TASK bands of the undoped cell in VASP (128 atoms): 4,544 s on 32 vCPUs (AMD EPYC).", "TASK bands of the undoped cell with carriers in a uniform background in VASP (128 atoms): 4,039 s on 32 vCPUs (AMD EPYC).", "LAK bands of the doped cell in VASP (128 atoms): 4,566 s on 32 vCPUs (AMD EPYC).", "LAK bands of the undoped cell in VASP (128 atoms): 5,286 s on 32 vCPUs (AMD EPYC).", "LAK bands of the undoped cell with carriers in a uniform background in VASP (128 atoms): 4,326 s on 32 vCPUs (AMD EPYC).", "r²SCAN stress of the doped cell in VASP (128 atoms): 9,312 s on 32 vCPUs (Intel Xeon).", "r²SCAN stress of the undoped cell in VASP (128 atoms): 2,832 s on 32 vCPUs (AMD EPYC)."]}